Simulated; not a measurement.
{"formula": "MnNiIr6", "space_group": "P4/mmm", "property": "plasma frequency and Fermi velocity", "method": {"name": "r²SCAN", "program": "The DFT code and BoltzTraP2 26.3.1", "known_error": "In our tests on 28 metals, its plasma frequencies missed the measured ones by 13% in the median and were mostly too high, most of all in the magnets Fe and FeSn, at 1.7 and 2.6 times the measured."}, "notes": ["BoltzTraP2 interpolated the bands from 2964 irreducible k-points. The sums over the Fermi surface are at 300 K, without spin–orbit coupling. The plasma frequency is Drude's, unscreened. All electrons are taken to have one mean free path λ, which isn't calculated. Correlations that make electrons heavier are left out.", "These are the figures of the magnetic order that is given, and can change much with that order.", "The remaining notes are on the crystal's structure and ground state.", "r²SCAN can give a metal moments that are too large, or that the real one lacks, and can choose the wrong order."], "values": {"plasma_frequency_eV": 5.96, "rms_fermi_velocity_1e5_m_per_s": 4.63, "resistivity_times_mean_free_path_1e-16_ohm_m2": 7.24, "lowest_plasma_frequency_eV": 5.79, "highest_plasma_frequency_eV": 6.04, "resistivity_times_mean_free_path_along_best_axis_1e-16_ohm_m2": 7.11, "resistivity_times_mean_free_path_along_worst_axis_1e-16_ohm_m2": 7.53, "spin_polarisation_of_current_percent": 15}, "structure": {"cell": {"a": 5.38, "c": 3.788}, "sites": [["Mn", "1a", 0, 0, 0], ["Ni", "1c", 0.5, 0.5, 0], ["Ir", "2f", 0, 0.5, 0], ["Ir", "4k", 0.2521, 0.2521, 0.5]], "relaxed_in": "r²SCAN", "starting_structure": "a calculated one from the Alexandria database"}, "ground_state": {"method": "r²SCAN", "program": "dft", "energy_above_hull_meV_per_atom": 62, "magnetic_order": "ferrimagnetic"}, "notes_on_the_results": {"notes": ["The plasma frequency is 6.04 eV in the ab plane and 5.79 along c, with a root mean square of 5.96.", "The resistivity times λ is 7.11 × 10⁻¹⁶ Ω m² in the ab plane and 7.53 along c, with a harmonic mean of 7.24.", "The mean plasma frequency is 4.52 eV for the spin of the positive moments and 3.88 eV for the spin of the negative moments, which add in squares. In these sums the two spins have 0.58 and 0.28 states per eV and atom, with root-mean-square velocities of 4.28 and 5.27 × 10⁵ m/s. With one relaxation time, the current's spin polarisation is 15%, in favour of the spin of the positive moments."]}, "run_times": {"this_property": ["r²SCAN single point with band energies, 15 runs (8 atoms, 784 k-points, spin-polarised): from 9 s (bands at 80 k-points) to 22 s (bands at 320 k-points) on 16 vCPUs, summing to 3.8 min.", "BoltzTraP2, band interpolation and Boltzmann transport, 5 runs (8 atoms, 20 bands): from 11 s (80 irreducible k-points) to 96 s (2,964 irreducible k-points) on 4 vCPUs (AMD EPYC), summing to 2.8 min.", "Together these used 72 vCPU-minutes."]}}